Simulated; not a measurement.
{"formula": "Tb3GaO6", "space_group": "Cmc2_1", "property": "infrared spectrum", "method": {"name": "r²SCAN, from the harmonic vibrations at Γ and the Born charges", "program": "our DFT code", "known_error": "In our tests of r²SCAN on 200 measured infrared and Raman lines of 41 crystals, half of the frequencies were within 1.6% and nine in ten within 7%, soft ones worst, but no intensity was compared with a measurement; none of those tests used our PAW files with 4f in the core."}, "notes": ["By symmetry, the optical modes are 13A2, seen in Raman spectra alone; and 16A1 + 12B1 + 16B2, seen in both Raman and infrared spectra.", "Only a few kinds of bond are examined in naming a mode's motion, so it may also stretch others.", "The lines are at their harmonic, transverse frequencies. Stability away from Γ wasn't calculated. Intensities are areas, averaged over directions and for a mole of the formula as it's written. A relative one has the largest as 100, and is null where symmetry forbids the line. Brackets give the direction of the field that is absorbed. Only the main shares of the kinetic energy are given.", "The remaining notes are on the crystal's structure and ground state.", "Tb is calculated as trivalent, with its 4f electrons held in the core, so their moment and levels are left out. Its PAW file is pslibrary's, regenerated with an added f projector that was set by agreement with VASP.", "Tb's filled 4f level can really lie above the anions' bands, and narrow the gap greatly.", "The gap in r²SCAN is usually too narrow, unless a real 4f level lies inside it."], "caution": "Some of these results are doubtful; see the notes after them.", "values": {"infrared_active_lines": 44, "strongest_line_cm-1": 317, "its_intensity_km_per_mol": 1496, "total_intensity_km_per_mol": 7213, "highest_polar_longitudinal_frequency_cm-1": 683, "lines": [{"frequency_cm-1": 75, "symmetry": "A2", "relative_intensity": null, "raman_active": true, "kinetic_energy": "Tb 81%"}, {"frequency_cm-1": 100, "symmetry": "B1 (∥ a)", "relative_intensity": 0, "raman_active": true, "kinetic_energy": "Tb 95%"}, {"frequency_cm-1": 109, "symmetry": "B1 (∥ a)", "relative_intensity": 0, "raman_active": true, "kinetic_energy": "Tb 93%"}, {"frequency_cm-1": 114, "symmetry": "B2 (∥ b)", "relative_intensity": 1, "raman_active": true, "kinetic_energy": "Tb 95%"}, {"frequency_cm-1": 115, "symmetry": "A1 (∥ c)", "relative_intensity": 0, "raman_active": true, "kinetic_energy": "Tb 92%"}, {"frequency_cm-1": 117, "symmetry": "A2", "relative_intensity": null, "raman_active": true, "kinetic_energy": "Tb 95%"}, {"frequency_cm-1": 126, "symmetry": "A1 (∥ c)", "relative_intensity": 0, "raman_active": true, "kinetic_energy": "Tb 57%, Ga 36%"}, {"frequency_cm-1": 130, "symmetry": "A1 (∥ c)", "relative_intensity": 0, "raman_active": true, "kinetic_energy": "Tb 97%"}, {"frequency_cm-1": 134, "symmetry": "A2", "relative_intensity": null, "raman_active": true, "kinetic_energy": "Tb 89%"}, {"frequency_cm-1": 135, "symmetry": "B2 (∥ b)", "relative_intensity": 0, "raman_active": true, "kinetic_energy": "Tb 94%"}, {"frequency_cm-1": 143, "symmetry": "A2", "relative_intensity": null, "raman_active": true, "kinetic_energy": "Tb 76%, Ga 16%"}, {"frequency_cm-1": 161, "symmetry": "B2 (∥ b)", "relative_intensity": 0, "raman_active": true, "kinetic_energy": "Tb 52%, Ga 35%"}, {"frequency_cm-1": 162, "symmetry": "B1 (∥ a)", "relative_intensity": 12, "raman_active": true, "kinetic_energy": "Ga 43%, Tb 37%, O 20%", "motion": "shifts GaO₄ groups"}, {"frequency_cm-1": 174, "symmetry": "A1 (∥ c)", "relative_intensity": 17, "raman_active": true, "kinetic_energy": "O 55%, Ga 26%, Tb 18%", "motion": "shifts GaO₄ groups"}, {"frequency_cm-1": 174, "symmetry": "A2", "relative_intensity": null, "raman_active": true, "kinetic_energy": "Tb 42%, Ga 39%, O 20%"}, {"frequency_cm-1": 183, "symmetry": "B2 (∥ b)", "relative_intensity": 7, "raman_active": true, "kinetic_energy": "Tb 73%, Ga 16%"}, {"frequency_cm-1": 187, "symmetry": "B2 (∥ b)", "relative_intensity": 5, "raman_active": true, "kinetic_energy": "Tb 46%, Ga 45%"}, {"frequency_cm-1": 197, "symmetry": "A1 (∥ c)", "relative_intensity": 0, "raman_active": true, "kinetic_energy": "Tb 52%, Ga 31%, O 17%"}, {"frequency_cm-1": 216, "symmetry": "B1 (∥ a)", "relative_intensity": 2, "raman_active": true, "kinetic_energy": "Tb 82%"}, {"frequency_cm-1": 226, "symmetry": "A1 (∥ c)", "relative_intensity": 0, "raman_active": true, "kinetic_energy": "Tb 79%"}, {"frequency_cm-1": 242, "symmetry": "B2 (∥ b)", "relative_intensity": 0, "raman_active": true, "kinetic_energy": "Tb 51%, Ga 31%, O 18%"}, {"frequency_cm-1": 245, "symmetry": "A2", "relative_intensity": null, "raman_active": true, "kinetic_energy": "O 93%", "motion": "turns GaO₄ groups"}, {"frequency_cm-1": 246, "symmetry": "A1 (∥ c)", "relative_intensity": 0, "raman_active": true, "kinetic_energy": "O 60%, Ga 27%", "motion": "stretches Tb–O"}, {"frequency_cm-1": 251, "symmetry": "B1 (∥ a)", "relative_intensity": 2, "raman_active": true, "kinetic_energy": "O 97%", "motion": "turns GaO₄ groups"}, {"frequency_cm-1": 298, "symmetry": "A2", "relative_intensity": null, "raman_active": true, "kinetic_energy": "O 92%", "motion": "turns GaO₄ groups"}, {"frequency_cm-1": 308, "symmetry": "A1 (∥ c)", "relative_intensity": 13, "raman_active": true, "kinetic_energy": "O 89%", "motion": "stretches Tb–O"}, {"frequency_cm-1": 312, "symmetry": "B1 (∥ a)", "relative_intensity": 89, "raman_active": true, "kinetic_energy": "O 82%", "motion": "stretches Tb–O"}, {"frequency_cm-1": 317, "symmetry": "B2 (∥ b)", "relative_intensity": 100, "raman_active": true, "kinetic_energy": "O 82%", "motion": "bends GaO₄ groups"}, {"frequency_cm-1": 341, "symmetry": "B1 (∥ a)", "relative_intensity": 9, "raman_active": true, "kinetic_energy": "O 95%", "motion": "stretches Tb–O"}, {"frequency_cm-1": 349, "symmetry": "B2 (∥ b)", "relative_intensity": 13, "raman_active": true, "kinetic_energy": "O 94%", "motion": "bends GaO₄ groups"}, {"frequency_cm-1": 354, "symmetry": "B2 (∥ b)", "relative_intensity": 0, "raman_active": true, "kinetic_energy": "O 99%", "motion": "turns GaO₄ groups"}, {"frequency_cm-1": 355, "symmetry": "A1 (∥ c)", "relative_intensity": 79, "raman_active": true, "kinetic_energy": "O 87%", "motion": "stretches Tb–O"}, {"frequency_cm-1": 357, "symmetry": "A2", "relative_intensity": null, "raman_active": true, "kinetic_energy": "O 96%", "motion": "bends GaO₄ groups"}, {"frequency_cm-1": 358, "symmetry": "B1 (∥ a)", "relative_intensity": 1, "raman_active": true, "kinetic_energy": "O 98%", "motion": "stretches Tb–O"}, {"frequency_cm-1": 360, "symmetry": "A1 (∥ c)", "relative_intensity": 6, "raman_active": true, "kinetic_energy": "O 98%", "motion": "stretches Tb–O"}, {"frequency_cm-1": 368, "symmetry": "B1 (∥ a)", "relative_intensity": 12, "raman_active": true, "kinetic_energy": "O 98%", "motion": "turns GaO₄ groups"}, {"frequency_cm-1": 379, "symmetry": "A2", "relative_intensity": null, "raman_active": true, "kinetic_energy": "O 97%", "motion": "stretches Tb–O"}, {"frequency_cm-1": 390, "symmetry": "A2", "relative_intensity": null, "raman_active": true, "kinetic_energy": "O 95%", "motion": "stretches Tb–O"}, {"frequency_cm-1": 404, "symmetry": "A1 (∥ c)", "relative_intensity": 10, "raman_active": true, "kinetic_energy": "O 84%, Ga 16%", "motion": "bends GaO₄ groups"}, {"frequency_cm-1": 418, "symmetry": "A1 (∥ c)", "relative_intensity": 21, "raman_active": true, "kinetic_energy": "O 98%", "motion": "stretches Tb–O"}, {"frequency_cm-1": 429, "symmetry": "B1 (∥ a)", "relative_intensity": 6, "raman_active": true, "kinetic_energy": "O 97%", "motion": "stretches Tb–O"}, {"frequency_cm-1": 429, "symmetry": "A2", "relative_intensity": null, "raman_active": true, "kinetic_energy": "O 98%", "motion": "stretches Tb–O"}, {"frequency_cm-1": 432, "symmetry": "B2 (∥ b)", "relative_intensity": 5, "raman_active": true, "kinetic_energy": "O 88%", "motion": "bends GaO₄ groups"}, {"frequency_cm-1": 454, "symmetry": "B2 (∥ b)", "relative_intensity": 1, "raman_active": true, "kinetic_energy": "O 95%", "motion": "stretches Tb–O"}, {"frequency_cm-1": 492, "symmetry": "B1 (∥ a)", "relative_intensity": 0, "raman_active": true, "kinetic_energy": "O 91%", "motion": "stretches Tb–O"}, {"frequency_cm-1": 525, "symmetry": "B2 (∥ b)", "relative_intensity": 0, "raman_active": true, "kinetic_energy": "O 96%", "motion": "stretches Tb–O"}, {"frequency_cm-1": 555, "symmetry": "A1 (∥ c)", "relative_intensity": 0, "raman_active": true, "kinetic_energy": "O 92%", "motion": "stretches Ga–O antisymmetrically"}, {"frequency_cm-1": 565, "symmetry": "A2", "relative_intensity": null, "raman_active": true, "kinetic_energy": "O 94%", "motion": "stretches Tb–O"}, {"frequency_cm-1": 566, "symmetry": "B2 (∥ b)", "relative_intensity": 21, "raman_active": true, "kinetic_energy": "O 90%", "motion": "stretches Ga–O antisymmetrically"}, {"frequency_cm-1": 580, "symmetry": "A1 (∥ c)", "relative_intensity": 0, "raman_active": true, "kinetic_energy": "O 91%", "motion": "stretches Tb–O"}, {"frequency_cm-1": 587, "symmetry": "B2 (∥ b)", "relative_intensity": 0, "raman_active": true, "kinetic_energy": "O 92%", "motion": "stretches Tb–O"}, {"frequency_cm-1": 592, "symmetry": "B1 (∥ a)", "relative_intensity": 23, "raman_active": true, "kinetic_energy": "O 95%", "motion": "stretches Ga–O antisymmetrically"}, {"frequency_cm-1": 613, "symmetry": "A2", "relative_intensity": null, "raman_active": true, "kinetic_energy": "O 93%", "motion": "stretches Tb–O"}, {"frequency_cm-1": 619, "symmetry": "A1 (∥ c)", "relative_intensity": 23, "raman_active": true, "kinetic_energy": "O 89%", "motion": "stretches Ga–O antisymmetrically"}, {"frequency_cm-1": 641, "symmetry": "B2 (∥ b)", "relative_intensity": 0, "raman_active": true, "kinetic_energy": "O 98%", "motion": "stretches Ga–O"}, {"frequency_cm-1": 646, "symmetry": "A1 (∥ c)", "relative_intensity": 0, "raman_active": true, "kinetic_energy": "O 98%", "motion": "stretches Ga–O"}, {"frequency_cm-1": 673, "symmetry": "B2 (∥ b)", "relative_intensity": 0, "raman_active": true, "kinetic_energy": "O 95%", "motion": "stretches Ga–O"}]}, "structure": {"cell": {"a": 8.885, "b": 11.135, "c": 5.429}, "sites": [["Tb", "4a", 0, 0.1026, 0], ["Tb", "8b", 0.1929, 0.3946, 0.0473], ["Ga", "4a", 0, 0.3071, 0.5786], ["O", "4a", 0, 0.2841, 0.2439], ["O", "4a", 0, 0.4606, 0.7187], ["O", "8b", 0.1573, 0.237, 0.7549], ["O", "8b", 0.1601, 0.0158, 0.2747]], "relaxed_in": "r²SCAN", "starting_structure": "a measured one from the Crystallography Open Database"}, "ground_state": {"method": "r²SCAN", "program": "our DFT code", "energy_above_hull_meV_per_atom": 0, "magnetic_order_without_4f_moments": "none"}, "notes_on_the_results": {"notes": ["The second strongest line, at 312 cm⁻¹, is 89% as strong as the strongest, so a small error could make them change places.", "The Born charges, as means over directions and each element's atoms, are 3.79 for Tb, 2.67 for Ga and −2.34 for O. A line's dipole needn't follow from the mean Born charges, since their principal values run from −2.85 to −1.94 for O."]}, "run_times": {"this_property": ["Our DFT code, r²SCAN DFPT Γ-point phonons, permittivity and Born charges with their ground state (20 atoms, 48 k-points, 96-point k-mesh for the field's response in a reduced basis): 1.7 min on one H100 GPU."]}}